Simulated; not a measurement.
{"formula": "La8Bi3SbTe4", "space_group": "R-3m", "property": "relaxed structure and formation energy", "method": {"name": "r²SCAN+rVV10", "program": "dft"}, "notes": ["A learned potential took the relaxation's first steps, and DFT finished it. No distortion of lower symmetry was looked for, except any that an order of spins or orbitals brings, so the crystal may be unstable against one.", "The values with spin–orbit coupling rest on a further run, with no atom moved. All the others leave it out.", "The hull is built from a list of measured and predicted phases of these elements, in the same method. Most of those were relaxed by a learned potential and then loosely by DFT, which in a few left the potential's cell as it was.", "Without spin–orbit coupling, which lowers free atoms of Tl, Pb, Bi and Po, the cohesive energy is too high.", "The states at the Fermi level are averaged over about 0.1 eV.", "A label such as La1 counts that element's sites, in the structure's order.", "Our list of phases has no other structure of this formula, so none was compared."], "structure": {"cell": {"a": 9.26, "c": 22.544}, "sites": [["La", "6c", 0, 0, 0.2494], ["La", "18h", 0.165, 0.835, 0.582], ["Bi", "9d", 0.5, 0, 0.5], ["Sb", "3b", 0, 0, 0.5], ["Te", "3a", 0, 0, 0], ["Te", "9e", 0.5, 0, 0]], "relaxed_in": "r²SCAN+rVV10", "before_relaxation": {"source": "a calculated one from the Alexandria database", "space_group": "R-3m", "cell": {"a": 9.291, "c": 22.642}, "sites": [["La", "6c", 0, 0, 0.2499], ["La", "18h", 0.1648, 0.8352, 0.5823], ["Bi", "9d", 0.5, 0, 0.5], ["Sb", "3b", 0, 0, 0.5], ["Te", "3a", 0, 0, 0], ["Te", "9e", 0.5, 0, 0]]}}, "values": {"formation_energy_eV_per_atom": -1.627, "energy_above_hull_meV_per_atom": 3, "cohesive_energy_eV_per_atom": 5.02, "band_gap_eV": 0.0, "states_at_fermi_level_per_eV_per_atom": 0.46, "unenhanced_sommerfeld_coefficient_mJ_per_K2_per_mol_of_atoms": 1.09, "density_g_per_cm3": 7.05, "volume_Å3_per_atom": 34.88, "magnetic_order": "none", "formation_energy_with_spin_orbit_eV_per_atom": -1.618, "band_gap_with_spin_orbit_eV": 0.0, "states_at_fermi_level_with_spin_orbit_per_eV_per_atom": 0.46, "dimensions_of_bonding": 3, "is_polar": false, "nearest_neighbours_Å": {"La–Sb": 3.23, "La–Bi": 3.26, "La–Te": 3.27}, "neighbours": {"La1": "3 Bi at 3.26 Å and 3 Te at 3.28 Å", "La2": "1 Sb at 3.23 Å, 2 Bi at 3.26 Å and 3 Te (2 at 3.27 and 1 at 3.31 Å)", "Bi": "6 La at 3.26 Å [octahedron]", "Sb": "6 La at 3.23 Å [octahedron]", "Te1": "6 La at 3.31 Å [TeLa₆ octahedron]", "Te2": "6 La (4 at 3.27 and 2 at 3.28 Å) [TeLa₆ octahedron]"}, "lowest_mixture_of_other_formulas": [{"formula": "La2BiTe", "space_group": "I4_1/amd", "share_of_atoms": 0.75, "formation_energy_eV_per_atom": -1.598, "structure_is_from": "Alexandria"}, {"formula": "La2SbTe", "space_group": "R-3m", "share_of_atoms": 0.25, "formation_energy_eV_per_atom": -1.725, "structure_is_by_analogy": true}], "energy_above_that_mixture_meV_per_atom": 3}, "notes_on_the_results": {"notes": ["Through its 3 Te, each La shares edges with 3 La, and corners with 9 La (La–Te–La 89 to 180°). That count leaves out Bi and Sb.", "The formation energy is relative to double hcp La, rhombohedral Bi, rhombohedral Sb and trigonal Te.", "No lower state came from starting with parallel spins."], "on_the_method": {"known_error": "On compounds with a large volume per atom in our tests, it missed measured formation enthalpies by 0.06 eV per atom and volumes by 1.7% on average. Its competing phases and elements may have used any of our builds. Put on one zero, their energies agreed within 0.13 meV per atom in nine of ten, but about one magnetic run in fifty ended in another state."}}, "run_times": {"relaxation_and_ground_state": ["The learned potential PET-MAD, first guess at the structure, which DFT may not use (16 atoms): 9 s on 4 vCPUs (Intel Xeon).", "r²SCAN+rVV10 single point, 2 runs (16 atoms): 19 s (4×4×4 k-mesh, light settings) and 22 s (16 k-points, spin-polarised) on 4 vCPUs (AMD EPYC).", "r²SCAN+rVV10 single point, 3 runs (16 atoms): from 12 s (4×4×4 k-mesh, spin-polarised, light settings) to 25 s (432 k-points) on 16 vCPUs (AMD EPYC), summing to 50 s.", "r²SCAN+rVV10 relaxation (16 atoms, 4×4×4 k-mesh, 5 steps): 19 s on 16 vCPUs (AMD EPYC).", "r²SCAN+rVV10 single point with band energies (16 atoms, 108 k-points, bands at 60 k-points): 24 s on 16 vCPUs (AMD EPYC).", "r²SCAN+rVV10 single point with density of states (16 atoms, 50 k-points, 400-point k-mesh for the density of states): 17 s on 16 vCPUs (AMD EPYC).", "r²SCAN+rVV10+SOC single point with density of states (16 atoms, 50 k-points, 400-point k-mesh for the density of states): 62 s on 16 vCPUs (AMD EPYC).", "Together these used 49 vCPU-minutes."]}}